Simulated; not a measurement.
{"formula": "Ca6Pd5Sn", "space_group": "Immm", "property": "orbital make-up of the electronic states", "method": {"name": "r²SCAN, with Löwdin's projections of the states", "program": "our DFT code", "known_error": "In our tests on 61 crystals, our DFT code and VASP agreed within 0.05 eV on a centre and 1 point on a share nine times in ten, but another choice of orbitals often changes a share by 10 to 60% of itself, and typically moves a centre by 0.1 eV, or by 0.3 for an early metal's d and 0.7 for a metal's p."}, "notes": ["Our DFT code projects the states on free atoms' orbitals, made orthogonal by Löwdin's method, and our own script averages over energy, so counts and shares are approximate.", "A shell's centre is the mean energy of the middle 80% of its filled states, over all its element's atoms, and its marks are the means around their 10% and 90% points. Its count includes its share of the bonds, so a formally empty shell has one too.", "Energies are from the Fermi level, and states are counted down to −12 eV, or −17 for Sn 5s and Sn 5p. A shell may have gaps between its marks, so its centre is a mean and needn't be a level. Weight in a distant band can pull a mark far out, and the centre too.", "Densities of states are of both spins, and are converged to about 5%, except beside narrow peaks and in dips. Those at the Fermi level are averaged over about 0.1 eV, so beside a steep edge they take in its tail.", "The rest of the states lies in shells that aren't named, such as most elements' outer s, or in no orbital, as between the atoms. Most metals' empty p shells aren't projected on, so their neighbours' counts and shares take in part of that weight.", "The empty d shell of Ca is projected on for the shares, and not for the counts.", "The d shell of Ca is wide enough to take in part of the neighbours' states, so its weight at the Fermi level can be too high.", "These states are calculated without spin–orbit coupling, which would split Sn 5p."], "structure": {"cell": {"a": 5.056, "b": 7.116, "c": 15.05}, "sites": [["Ca", "4g", 0, 0.2349, 0], ["Ca", "8l", 0, 0.2572, 0.3277], ["Pd", "2b", 0, 0.5, 0.5], ["Pd", "4i", 0, 0, 0.1679], ["Pd", "4j", 0.5, 0, 0.3419], ["Sn", "2c", 0.5, 0.5, 0]], "relaxed_in": "r²SCAN", "starting_structure": "a calculated one from the Alexandria database"}, "values": {"filled_shells": {"Pd 4d": {"electrons_per_atom": 9.7, "centre_eV": -2.59, "lower_mark_eV": -3.2, "upper_mark_eV": -1.9}, "Sn 5s": {"electrons_per_atom": 1.7, "centre_eV": -7.16, "lower_mark_eV": -7.7, "upper_mark_eV": -2.8}, "Sn 5p": {"electrons_per_atom": 3.7, "centre_eV": -1.83, "lower_mark_eV": -3.6, "upper_mark_eV": -0.3}}, "states_at_the_fermi_level_per_eV_per_atom": 0.41, "mean_states_per_eV_per_atom_in_ranges_from_the_fermi_level": {"−1.5 to 0 eV": 0.44, "−0.3 to 0 eV": 0.45, "0 to 0.3 eV": 0.34, "0 to 1.5 eV": 0.44}, "shares_at_the_fermi_level_percent": {"Ca 3d": 36, "Sn 5p": 19, "Pd 4d": 16, "the rest": 29}, "states_at_the_fermi_level_per_eV_per_atom_of_its_element": {"Ca 3d": 0.3, "Pd 4d": 0.15, "Sn 5s": 0.014, "Sn 5p": 0.91}}, "ground_state": {"method": "r²SCAN", "program": "our DFT code", "energy_above_hull_meV_per_atom": 72, "magnetic_order": "none"}, "notes_on_the_results": {"notes": ["Within 1.5 eV of the Fermi level the density of states, per eV and atom and averaged over about 0.1 eV, is highest (0.59) at +1.15 eV. Within 1.5 eV of the Fermi level it is lowest (0.28) at +0.30 eV."]}, "run_times": {"this_property": ["Our DFT code, r²SCAN single point with density of states, 2 runs (12 atoms, 8×8×8 k-mesh, 14×14×14 k-mesh for the density of states): 46 to 93 s each on 16 vCPUs.", "Of these, the runs added for the analysis of the shells (methods run: r²SCAN) used 12 vCPU-minutes.", "Of these, the runs added for the analysis of the Fermi level (methods run: r²SCAN) used 25 vCPU-minutes.", "A calculation may also rest on runs that weren't added for it."]}}